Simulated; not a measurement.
{"property": "XPS core-level shifts at a defect", "host": "α-quartz SiO₂", "formula": "SiO2", "space_group": "P3_221", "defect": "F on a site of O next to a vacancy of Si", "symbol": "F_O–v_Si(-3)", "charge": -3, "series": ["Core-level shifts of F in α-quartz SiO₂", "Core-level shifts of the host's atoms around a guest on a site of O next to a vacancy of Si in α-quartz SiO₂"], "method": "Every value is calculated by DFT, and not measured, in the plane-wave PAW program VASP 6.6.1. The cell has 144 sites, on a lattice from r²SCAN in our DFT code, with one mean-value k-point, a cutoff of 410 eV and the PAW files F, O and Si_GW. The start is the lowest state of this charge in an earlier search of many sites, shapes and spins, in r²SCAN and HSE06. Its relaxation is in the meta-GGA r²SCAN, as a closed shell. That state's bonds, charges and core levels are used to choose at most three atoms, within 5.5 Å of the defect. On that structure, r²SCAN, the screened hybrid HSE06 and the GGA PBEsol give each one's binding energy as the difference of two total energies (ΔSCF), without and with a whole core hole. Its electron leaves the cell, the valence electrons relax, and the atoms and the other core electrons are held. The hole has no spin, and there is no spin–orbit coupling. Such an energy holds a constant of the PAW file, so only its shift is given, from a reference in the same supercell. Our own code aligns each cell with the perfect one by its far atoms' core levels, and takes out the potential of a charged defect's images, as Kumagai and Oba's point charges (Phys. Rev. B 89, 195205) in the crystal's calculated static permittivity. Bader charges are from critic2, with the smooth valence density summed in the whole density's basins, so they can differ from all-electron ones. The warm-ups start from neutral atoms' density, which in a charged cell draws a harmless warning from VASP's mixer (BRMIX).", "definitions": "A positive shift is to a higher binding energy. It's that between two peaks of one sample, with one Fermi level, in the limit of few defects. A defect that moves the Fermi level also moves all the peaks together, which isn't counted. A charged defect's own potential is counted, with no screening by free carriers or by a nearby defect of the other sign. The initial-state part is from the Kohn–Sham core level in the ground state, and the screening part is the rest, which is negative where the electrons screen the hole better than at the reference. The final state is the one that an SCF with a closed shell reached, and there are no satellites, widths or intensities. Few atoms lie beside a dilute defect, so a shift doesn't show that its peak could be seen. A small v is a vacancy.", "lab_check": "This method missed its lab check, whose mark was a mean miss of 25%. On 36 shifts of a host's atom with one or two known bonds changed, r²SCAN's mean miss was 0.63 eV, or 56% of the measured shifts' mean size (59% in HSE06 and 52% in PBEsol). Of the 34 that were measured at 0.3 eV or more, it gave 33 the right sign and 1 almost no shift, but it gave the smaller shift of Si–H in silicon the wrong sign. All are lines of O, C, Si, Ge or As, so no metal's line was checked, and none was measured at a lone defect in a bulk crystal. They are of the same bond at a surface, at an interface or in a film, where its strain, screening and charge differ. Our shift was too large in 13 of the 14 where our defect was charged (mostly O–H), and too small in 15 of the 22 where it was neutral. On 6 shifts between two forms of a guest, mostly in heavily doped or implanted samples, r²SCAN's mean miss was 2.55 eV (89%), with every sign right. Most of that miss is from two shifts in SiO₂ between forms of opposite charge, which it made about 2.5 times too large.", "known_error": "In our tests in r²SCAN, a cell about twice as large moved 35 shifts at 16 charged defects by a mean 0.02 eV (1.5% of their mean size) and at most 0.08, and 12 shifts at 6 neutral ones by a mean 0.04 eV (6%) and at most 0.15, at a deep defect in silicon. A cutoff of 600 eV with harder PAW files for the light elements moved 20 shifts by a mean 0.01 eV (0.7%). Like atoms' core levels in the perfect cells differ by up to 0.04 eV, and mostly by under 0.01, so a shift of under 0.1 eV means little. Searching 61 defects again, with three times the random moves, found a lower state at 7 of their 183 stable charges (4%).", "notes": ["In r²SCAN the core levels of the atoms far from F_O–v_Si(-3) scatter by 0.21 eV, so its alignment is less sure, and any error in that moves all its shifts alike.", "In our tests on a few gas molecules, the frozen core of this PAW file for Si made Si 2p shifts about 10% larger than all-electron ΔSCF's in PySCF with bonds to F or Cl, and about 20% with bonds to O."], "lines": [{"line": "F 1s", "atom": "F4", "which": "the defect's own F", "neighbours_in_r²SCAN": "1 Si at 1.58 Å", "Bader_charge_in_r²SCAN_e": -0.84, "against": "the line of F_O(+1) in the same crystal", "shift_eV": {"r²SCAN": -6.02, "HSE06": -6.01, "PBEsol": -5.86}, "agreement_between_methods": "The three methods agree on the sign. They span 0.16 eV, or 3% of their mean size.", "parts_in_r²SCAN_eV": {"initial_state": -6.2, "screening": 0.18}, "alignment_and_images_included_in_r²SCAN_eV": -2.78, "reference_sites_in_r²SCAN": [{"neighbours": "2 Si at 1.74 to 1.77 Å", "Bader_charge_e": -0.88}]}, {"line": "Si 2p", "atom": "Si6", "which": "the Si whose bonds the defect changes most, or one of several such, which is on or near a site of its own, 1.6 Å from the nearest part of the defect", "neighbours_in_r²SCAN": "1 F at 1.58 Å and 3 O at 1.61 to 1.63 Å", "Bader_charge_in_r²SCAN_e": 3.24, "against": "the line of Si in the perfect crystal", "shift_eV": {"r²SCAN": -1.41, "HSE06": -1.39, "PBEsol": -1.43}, "agreement_between_methods": "The three methods agree on the sign. They span 0.04 eV, or 3% of their mean size.", "parts_in_r²SCAN_eV": {"initial_state": -1.52, "screening": 0.11}, "alignment_and_images_included_in_r²SCAN_eV": -1.93, "reference_sites_in_r²SCAN": [{"neighbours": "4 O at 1.61 to 1.62 Å", "Bader_charge_e": 3.23}]}, {"line": "O 1s", "atom": "O11", "which": "the O whose bonds the defect changes most, or one of several such, which is on or near a site of its own, 1.8 Å from the nearest part of the defect", "neighbours_in_r²SCAN": "1 Si at 1.54 Å", "Bader_charge_in_r²SCAN_e": -1.54, "against": "the line of O in the perfect crystal", "shift_eV": {"r²SCAN": -6.26, "HSE06": -6.31, "PBEsol": -6.1}, "agreement_between_methods": "The three methods agree on the sign. They span 0.21 eV, or 3% of their mean size.", "parts_in_r²SCAN_eV": {"initial_state": -5.68, "screening": -0.58}, "alignment_and_images_included_in_r²SCAN_eV": -2.06, "reference_sites_in_r²SCAN": [{"neighbours": "2 Si at 1.61 to 1.62 Å", "Bader_charge_e": -1.62}]}], "structure_in_r²SCAN": {"shape": "One Si lies between the sites, with 4 O at 1.60 to 1.63 Å. One O lies between the sites, with 2 Si at 1.60 to 1.62 Å. One O lies between the sites, with 2 Si at 1.59 to 1.84 Å. One F lies 0.30 Å from a 2-fold site of O, with 1 Si at 1.58 Å. A 4-fold site of Si is empty, 1.67 Å from the Si, 2.42 Å from the O and 5.17 Å from the O. A 4-fold site of Si is empty, 2.80 Å from the Si, 2.46 Å from the O and 2.66 Å from the O. A 2-fold site of O is empty, 1.74 Å from the Si, 1.13 Å from the O and 3.76 Å from the O. A 2-fold site of O is empty, 2.71 Å from the Si, 1.55 Å from the O and 1.46 Å from the O.", "largest_force_eV_per_Å": 0.03, "nearest_and_most_shifted_atoms": {"columns": "atom, x, y and z (Å from the defect's middle), Bader charge (e), and initial-state shift (eV; F 1s, O 1s and Si 2p) from its own site in the perfect crystal, or for one of the defect's own atoms from its reference", "rows": ["Si1 -0.769 -0.964 1.129 +3.23 -2.11", "O2 0.570 -0.497 0.378 -1.61 -2.47", "O3 1.402 1.579 -1.304 -1.60 -3.65", "F4 -1.645 1.904 -1.694 -0.84 -6.20", "Si5 1.590 0.710 0.012 +3.21 -2.67", "Si6 -2.465 2.343 -2.967 +3.24 -1.52", "O7 -0.857 -2.576 1.194 -1.62 -2.09", "O8 -1.012 -0.430 2.636 -1.62 -2.17", "O9 -1.995 -0.358 0.243 -1.60 -2.38", "O10 1.002 -2.184 3.717 -1.55 -5.29", "O11 -1.135 -0.691 -2.654 -1.54 -5.68", "Si12 2.309 2.234 -2.768 +3.25 -1.92", "O13 1.497 1.206 -3.741 -1.62 -2.73", "O14 1.643 3.726 -2.500 -1.61 -2.33", "O15 3.748 1.790 -2.052 -1.61 -2.49", "O16 1.527 1.580 1.408 -1.62 -2.27", "Si17 1.444 -3.603 4.126 +3.18 -3.38", "Si18 -0.164 -1.783 -3.137 +3.17 -3.79", "O19 3.262 2.910 -4.168 -1.60 -3.04"]}, "references": {"F_O(+1)": "One F lies on a 2-fold site of O, with 2 Si at 1.74 to 1.77 Å."}, "primitive_cell_Å": ["4.9192 0.0000 0.0000", "-2.4596 4.2602 0.0000", "0.0000 0.0000 5.4160"], "supercell_matrix": [[-2, 1, 0], [-2, -3, 0], [2, 1, 2]], "nearest_image_Å": 13}, "run_times": ["r²SCAN relaxation in VASP, with core levels and a triplet's single point, 2 runs (143 to 144 atoms): 1,222 to 1,418 s each on 16 vCPUs (AMD EPYC).", "r²SCAN relaxation of the perfect cell in VASP, with core levels and Bader charges (144 atoms): 271 s on 16 vCPUs (Intel Xeon).", "r²SCAN single point in VASP, and its Bader charges in critic2, 3 runs (143 to 144 atoms): 191 to 251 s each on 16 vCPUs (AMD EPYC).", "r²SCAN single points without a core hole and with each, in VASP, from a semilocal warm-up, 4 runs (143 to 144 atoms): 193 to 845 s each on 16 vCPUs (AMD EPYC, Intel Xeon).", "HSE06 single point without a core hole, in VASP, from a semilocal warm-up, 3 runs (143 to 144 atoms): 603 to 634 s each on 16 vCPUs (AMD EPYC).", "HSE06 single point with a core hole, in VASP, from a semilocal warm-up, 6 runs (143 to 144 atoms): 649 to 1,044 s each on 16 vCPUs (AMD EPYC, Intel Xeon).", "PBEsol single points without a core hole and with each, in VASP, from a semilocal warm-up, 4 runs (143 to 144 atoms): 118 to 285 s each on 16 vCPUs (AMD EPYC).", "PBEsol single point without a core hole, in VASP, from a semilocal warm-up (144 atoms): 74 s on 16 vCPUs (Intel Xeon)."]}